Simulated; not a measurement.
{"film": "amorphous Sc₂O₃", "guest": "Ag", "charge": "0", "method": "Plane-wave PAW DFT in our DFT code, at Γ, in fixed periodic cells with one added atom of the guest. Many starts were proposed by a learned potential, and r²SCAN found every structure here, with a cutoff of 330 eV, coarse grids and a held total spin. Energies are single points at those structures, with a free spin and the program's search for lower electronic states, in r²SCAN, r²SCAN+rVV10 and PBEsol at 570 eV, and in HSE06 and DD-PBE0 at 510 eV. (The cutoffs are smooth, and the program's warnings quote their upper ends, 10% higher.) Another method may prefer another site, spin or path than r²SCAN's. DD-PBE0 is PBE0 with 1/ε∞ of exact exchange, here 0.23. A full shell with a wide gap was tested for a magnetic state only in r²SCAN. There is no spin–orbit coupling, and no thermal or zero-point term. A cell's highest filled and lowest empty Kohn–Sham levels are given where they lie at the guest, shifted for its images, which can put them outside the gap.", "cells": "The film is modelled by 6 periodic cells, with no surface, which were chosen from 11 for a low energy and a wide gap. First the learned potential PET-MAD-S 1.6 quenched them from the melt at a median rate of about 300 K/ps, with springs to keep hot anions from pairing. r²SCAN, in an earlier build of our DFT code, then aged each by keeping whichever of over 100 local disturbances lowered it, and r²SCAN+rVV10 relaxed it to zero stress. This record uses 2 of them.", "check_against_measurements": "This film and charge haven't been checked. In the method's main check, which it missed, singly charged ions' barriers in SiO₂ and As₂Se₃ were about a quarter too low. Six looser comparisons were from 56% too low to 31% too high, and four disputed or doubtful measurements were missed by factors of 2 to 9.", "known_errors": "Cells' barriers scatter by a median 21% of their mean. A missed chain leaves a barrier too high, and a missed site too low. Searched twice as hard from another seed, 11 barriers under 2.8 eV moved by a mean of 7% (37% at worst). Higher ones are usually too high: 11 moved by a mean of 12% (39% at worst), mostly downwards. The RPA, at r²SCAN's structures, differed from 113 full shells' barriers by a mean of 4%, and VASP's r²SCAN from 14 barriers by 1%. In cells four times as large, 9 barriers at charge +1 moved by a mean of 1.4%, and 3 other saddles weren't found again. Real films have rarer and deeper traps, and other defects, than a few small cells do.", "film_alone": {"atoms_in_a_cell": {"O": 63, "Sc": 42}, "density_g_per_cm3": 3.88, "r²SCAN_permittivity_at_Γ_as_a_median_of_three_cells": {"static": 20.17, "optical": 4.29}, "gap_at_Γ_eV": {"r²SCAN": 4.35, "r²SCAN+rVV10": 4.34, "PBEsol": 3.83, "HSE06": 5.58, "DD-PBE0": 6.14}}, "definitions": "A cell's barrier is the highest top on the lowest chain of hops found that takes the guest from its lowest site to a site at least 10 Å away, and counts from the lowest site. The search, in r²SCAN, pulled the guest from the low sites in many directions, ran elastic bands between some of them, converged the saddles that mattered, and relaxed to both sides of each. The other methods were run only at the first site and r²SCAN's one or two highest tops, so they can miss their own highest. It's that atom's own barrier, with no field and no other defect. The charge is the whole cell's, and the barrier has no correction for its images. The film's strain energy is that of its atoms as they stand, with the guest taken away, over the untouched film. Its lasting change compares the last site with the first, each emptied and relaxed. Two of the film's atoms count as bonded up to 0.33 Å over their covalent radii's sum, unless both are Si, Ge, B or P and they share two or more N, O or C neighbours. A bond is listed as broken or made only if their distance also changes by over 0.5 Å, and a metal's contacts with metals, Si or Ge aren't listed.", "this_charge's_mean_energy_over_the_stablest_at_mid-gap_eV": {"r²SCAN": 1.02, "HSE06": 1.24}, "mean_barrier_eV": {"r²SCAN+rVV10": 2.81, "PBEsol": 2.56, "DD-PBE0": 2.81}, "methods_spread_percent_of_r²SCAN's": 9, "methods_agree_on_the_cells'_order": true, "rates": {"about": "log₁₀ of the rate a second of such a move, from each method's mean barrier, with an assumed prefactor of 10¹³ a second, no field, and the film and the charge unchanged. An error of 0.2 eV is 1.5 powers of ten at 400 °C.", "100 °C": {"r²SCAN": -24.8, "r²SCAN+rVV10": -25.0, "PBEsol": -21.6, "HSE06": -24.8, "DD-PBE0": -25.0, "r²SCAN's_slowest_and_fastest_cells": [-27.0, -22.7]}, "400 °C": {"r²SCAN": -8.0, "r²SCAN+rVV10": -8.0, "PBEsol": -6.2, "HSE06": -8.0, "DD-PBE0": -8.0, "r²SCAN's_slowest_and_fastest_cells": [-9.2, -6.8]}}, "by_cell": {"cell 1": {"search": "4 paths that a learned potential proposed, 287 pulls and 13 bands met 120 sites and 32 converged saddles, in 11,909 force calls, of which the last 4,189 gained little or nothing.", "barrier_eV": {"r²SCAN+rVV10": 2.65, "PBEsol": 2.5, "HSE06": 2.62}, "r²SCAN": {"lowest_site": {"film's_bonds_changed": {"broken": {"Sc–O": 21}, "made": {"Sc–O": 21}}, "neighbours_Å": "O 2.28, O 2.29, O 2.41, Sc 2.84, Sc 2.94", "guest's_Bader_charge_e": -0.01, "cell's_moment_μB": 1.0, "guest's_Hirshfeld_moment_μB": 0.3, "highest_filled_level": {"over_the_film's_valence_edge_eV": 2.49, "share_on_the_guest": 0.33}, "lowest_empty_level": {"over_the_film's_valence_edge_eV": 3.36, "share_on_the_guest": 0.31}, "film's_strain_energy_eV": 0.81, "atoms_within_3.6_Å_of_the_guest_xyz": "O -0.23 1.77 1.42; O 1.95 -0.99 0.69; O -1.19 -1.22 1.70; O -1.08 -0.61 -2.41; Sc 0.37 0.82 -2.70; Sc 0.72 -2.21 1.68; Sc -0.78 2.83 -0.13; Sc -0.01 -2.27 -1.87; Sc 2.80 0.83 1.05; Sc -1.87 0.65 2.41; O -1.03 2.23 -2.21; O -2.65 1.97 -0.07; Sc -2.65 0.92 -1.89; O -1.39 -3.06 -0.58"}, "highest_top": {"distance_from_the_lowest_site_Å": 2.6, "film's_bonds_changed_since_then": {"broken": {"Sc–O": 12}, "made": {"Sc–O": 11}}, "neighbours_Å": "O 2.05, O 2.06, O 2.27, Sc 2.49, Sc 2.56, O 2.62, Sc 2.69", "guest's_Bader_charge_e": 0.43, "cell's_moment_μB": 1.0, "guest's_Hirshfeld_moment_μB": 0.08, "film's_strain_energy_eV": 2.17, "atoms_within_3.6_Å_of_the_guest_xyz": "O -0.98 1.69 0.61; O 0.44 -1.97 -0.41; O 2.10 0.28 0.83; Sc -2.48 0.19 -0.03; Sc 2.22 -0.92 -0.88; O -1.56 -0.61 -2.01; Sc 0.79 1.77 1.86; O 1.82 0.21 -2.48; O -2.44 -1.34 1.35; Sc -1.07 2.77 -1.43; Sc -0.80 -2.54 -1.98; Sc -0.10 0.15 -3.35"}, "hops": [{"top_eV": 1.63, "neighbours_at_the_top_Å": "O 2.18, O 2.23, O 2.46, O 2.49, O 2.51, Sc 2.92", "next_site_eV": 0.5, "neighbours_there_Å": "O 2.31, O 2.35, O 2.42, O 2.56, O 2.63, Sc 2.93", "guest_moves_Å": 1.3, "film's_largest_move_Å": 2.2, "lesser_sites_passed": 1}, {"neighbours_at_the_top_Å": "O 2.05, O 2.06, O 2.27, Sc 2.49, Sc 2.56, O 2.62, Sc 2.69", "next_site_eV": 0.39, "guest_moves_Å": 3.7, "film's_largest_move_Å": 0.9, "lesser_sites_passed": 2}, {"top_eV": 1.75, "neighbours_at_the_top_Å": "O 2.06, O 2.30, Sc 2.48, O 2.49, O 2.56, O 2.67", "next_site_eV": 1.37, "neighbours_there_Å": "O 2.21, O 2.23, O 2.32, O 2.37, O 2.47, Sc 2.76", "guest_moves_Å": 4.0, "film's_largest_move_Å": 0.7}, {"top_eV": 2.06, "neighbours_at_the_top_Å": "O 2.05, O 2.14, O 2.35, O 2.55, Sc 2.58, O 2.59", "next_site_eV": 1.63, "neighbours_there_Å": "O 2.10, O 2.14, O 2.24, O 2.54", "guest_moves_Å": 3.0, "film's_largest_move_Å": 0.9}], "film's_bonds_changed_at_the_end": {"broken": {"Sc–O": 11}, "made": {"Sc–O": 12}}, "lasting_change_in_the_film_eV": -0.13}}, "cell 2": {"search": "4 paths that a learned potential proposed, 362 pulls and 21 bands met 114 sites and 28 converged saddles, in 11,853 force calls, of which the last 4,867 gained little or nothing.", "barrier_eV": {"r²SCAN+rVV10": 2.97, "PBEsol": 2.62, "HSE06": 2.98, "DD-PBE0": 2.98}, "r²SCAN": {"lowest_site": {"film's_bonds_changed": {"broken": {"Sc–O": 16}, "made": {"Sc–O": 15}}, "neighbours_Å": "O 2.19, O 2.52, O 2.65, Sc 2.74, Sc 3.01, Sc 3.54", "guest's_Bader_charge_e": 0.02, "cell's_moment_μB": 1.0, "guest's_Hirshfeld_moment_μB": 0.32, "highest_filled_level": {"over_the_film's_valence_edge_eV": 2.34, "share_on_the_guest": 0.36}, "lowest_empty_level": {"over_the_film's_valence_edge_eV": 3.19, "share_on_the_guest": 0.33}, "film's_strain_energy_eV": 0.85}, "highest_top": {"distance_from_the_lowest_site_Å": 3.7, "film's_bonds_changed_since_then": {"broken": {"Sc–O": 13}, "made": {"Sc–O": 13}}, "neighbours_Å": "O 2.21, O 2.25, O 2.61, Sc 2.63, O 2.70", "guest's_Bader_charge_e": 0.08, "cell's_moment_μB": 1.0, "guest's_Hirshfeld_moment_μB": 0.28, "highest_filled_level": {"over_the_film's_valence_edge_eV": 2.68, "share_on_the_guest": 0.32}, "lowest_empty_level": {"over_the_film's_valence_edge_eV": 3.51, "share_on_the_guest": 0.27}, "film's_strain_energy_eV": 3.33, "atoms_within_3.6_Å_of_the_guest_xyz": "O 0.77 0.79 -1.92; O 0.71 -0.14 2.13; O -2.46 -0.39 -0.77; Sc -1.83 -1.82 0.52; O 0.80 2.51 0.54; Sc 2.01 1.25 1.52; Sc 1.71 -0.87 -2.12; Sc -1.09 1.36 -2.37; O 2.95 -0.09 0.38; O -1.89 2.31 -0.83; Sc -3.08 1.04 0.56; O -2.61 -0.57 2.05; Sc -0.88 0.79 3.17; O 1.85 -2.70 -1.28; O -1.92 2.27 1.91"}, "hops": [{"top_eV": 0.39, "neighbours_at_the_top_Å": "O 2.23, O 2.46, O 2.68, Sc 2.73, Sc 3.01, Sc 3.16", "next_site_eV": 0.17, "neighbours_there_Å": "O 2.20, O 2.49, O 2.60, Sc 2.72, Sc 3.00, Sc 3.45", "guest_moves_Å": 0.1, "film's_largest_move_Å": 0.6, "lesser_sites_passed": 1}, {"top_eV": 2.55, "top_is": "a site with next to no barrier beside it", "neighbours_at_the_top_Å": "O 2.13, O 2.31, O 2.31, O 2.33, O 2.66, Sc 2.70, Sc 2.88", "next_site_eV": 0.23, "neighbours_there_Å": "O 2.11, O 2.40, O 2.47, Sc 2.65, Sc 3.15, Sc 3.18", "guest_moves_Å": 0.9, "film's_largest_move_Å": 2.9, "lesser_sites_passed": 1}, {"neighbours_at_the_top_Å": "O 2.21, O 2.25, O 2.61, Sc 2.63, O 2.70", "next_site_eV": 1.67, "neighbours_there_Å": "O 2.12, O 2.16, Sc 2.69, Sc 3.08", "guest_moves_Å": 3.4, "film's_largest_move_Å": 2.0, "lesser_sites_passed": 4}, {"top_eV": 2.04, "neighbours_at_the_top_Å": "O 2.15, O 2.16, Sc 2.73, Sc 3.12", "next_site_eV": 0.93, "neighbours_there_Å": "O 2.19, O 2.37, O 2.41, O 2.51, Sc 2.66, Sc 2.92", "guest_moves_Å": 1.1, "film's_largest_move_Å": 2.0, "lesser_sites_passed": 1}, {"top_eV": 2.31, "neighbours_at_the_top_Å": "O 2.18, O 2.44, O 2.52, Sc 2.65, Sc 2.69, Sc 2.87", "next_site_eV": 1.14, "neighbours_there_Å": "O 2.33, O 2.34, Sc 2.63, Sc 2.71, Sc 2.81", "guest_moves_Å": 3.9, "film's_largest_move_Å": 0.8, "lesser_sites_passed": 1}, {"top_eV": 1.88, "neighbours_at_the_top_Å": "O 2.13, O 2.28, O 2.67, Sc 2.69, O 2.71, Sc 3.04", "next_site_eV": 1.15, "neighbours_there_Å": "O 2.25, O 2.26, O 2.49, Sc 2.62, Sc 2.65, Sc 2.74", "guest_moves_Å": 4.1, "film's_largest_move_Å": 0.6, "lesser_sites_passed": 2}], "film's_bonds_changed_at_the_end": {"broken": {"Sc–O": 17}, "made": {"Sc–O": 17}}, "lasting_change_in_the_film_eV": -0.19}}}, "doubts": ["Some of these results are doubtful; see the notes after them."], "notes_on_the_results": {"doubts": ["At the highest top in cell 1, in r²SCAN, r²SCAN+rVV10, PBEsol, HSE06 and DD-PBE0, an electron lies in the film, away from the guest."]}, "run_times": ["further relaxations at one charge, in r²SCAN at the searches' cutoff, in our DFT code, 2 runs (106 atoms): 75 to 86 s each on one H100.", "a stretch of the search for hops, in r²SCAN at the searches' cutoff, in our DFT code, 4 runs (106 atoms): 504 to 1,493 s each on one H100.", "searches for saddles and their ends with a learned potential, and not DFT, 4 runs (106 atoms): 149 to 187 s each on one shared H100.", "saddles from proposed paths, in r²SCAN at the searches' cutoff, in our DFT code, 2 runs (106 atoms): 110 to 124 s each on one H100.", "bands that could complete a lower chain, in r²SCAN at the searches' cutoff, in our DFT code, 2 runs (106 atoms): 56 to 73 s each on one H100.", "single points in r²SCAN, with the search for lower states, in our DFT code, 8 runs (105 to 106 atoms): 125 to 1,200 s each on 8 vCPUs (AMD EPYC 9755).", "single points in r²SCAN, then r²SCAN+rVV10, then PBEsol, with the search for lower states, in our DFT code, 4 runs (106 atoms): 284 to 493 s each on 8 vCPUs (AMD EPYC 9755).", "single points in HSE06, then DD-PBE0, with the search for lower states, in our DFT code, 4 runs (106 atoms): 28 to 41 s each on one H100.", "relaxations of the film with the guest taken out, in r²SCAN at the searches' cutoff, in our DFT code, 2 runs (105 atoms): 203 to 347 s each on 4 vCPUs (AMD EPYC 9755)."]}